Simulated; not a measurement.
{"formula": "SrCu2F8", "space_group": "I422", "property": "elastic stiffness", "method": {"name": "r²SCAN, from the stresses under small strains with the atoms relaxed, at 0 K", "program": "dft", "known_error": "In our tests of r²SCAN on semiconductors and insulators without moments, the bulk modulus was typically 6% from the measured one (167 crystals), and the shear modulus 4%, mostly too high (57)."}, "notes": ["The remaining notes are on the crystal's structure and ground state.", "In our tests on oxides and fluorides of Cu or Ag that is beyond divalent, the gap in r²SCAN was typically 45 to 65% narrower than HSE06's, which may itself be too wide."], "caution": "Some of these results are doubtful; see the notes after them.", "values": {"bulk_modulus_GPa": null, "shear_modulus_GPa": null, "young_modulus_GPa": null, "poisson_ratio": null, "elastically_stable": null, "elastic_constants_GPa": null, "density_g_per_cm3": 3.8}, "structure": {"cell": {"a": 5.426, "c": 10.891}, "sites": [["Sr", "2a", 0, 0, 0], ["Cu", "4d", 0, 0.5, 0.25], ["F", "16k", 0.1596, 0.3334, 0.8626]], "relaxed_in": "r²SCAN", "starting_structure": "a calculated one, made by putting other elements into a structure from the Materials Project or the Crystallography Open Database and relaxing it with the learned potential PET-OMat"}, "ground_state": {"method": "r²SCAN", "program": "dft", "energy_above_hull_meV_per_atom": 61, "magnetic_order": "none"}, "notes_on_the_results": {"notes": ["A strain of about 1% moves atoms by up to 0.35 Å, and that cell ends about 3 meV per atom below the relaxed crystal. So the crystal is unstable, or only a small barrier keeps it from a lower structure, and there are no reliable elastic constants. Atoms of the site F move furthest, one of them roughly along [10−1], under the strain ε₂ = −1%, ε₅ = +1.5% (x along a and y in the plane of a and b).", "A linear fit to the stresses all the same gives, in GPa, C₁₁ = 33.8, C₁₂ = 18.7, C₁₃ = 24.4, C₃₃ = 68.7, C₄₄ = −55.7, C₆₆ = 18.9 (atoms relaxed under strains of about 1%, x along a and y in the plane of a and b). By those the crystal would be mechanically unstable. These numbers may be far off, and don't count as results.", "That fit includes the lower structure's stress, so its numbers aren't this crystal's.", "The remaining notes are on the crystal's structure and ground state.", "Another structure of this formula, one from Alexandria in space group C2, lies 7 meV per atom below the crystal."]}, "run_times": {"this_property": ["r²SCAN relaxation in a fixed cell for the elastic constants, 4 runs (11 atoms, 147 k-points): from 17 s (4 steps) to 41 s (7 steps) on 16 vCPUs (AMD EPYC), summing to 1.7 min."]}}